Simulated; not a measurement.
{"formula": "K4YNp3Se8", "space_group": "R-3m", "property": "magnetic ground state among collinear orders", "method": {"name": "r²SCAN+rVV10", "program": "dft", "known_error": "On compounds of Ce, Yb and the actinides in our tests, it told rightly whether a magnet has a net moment or is an antiferromagnet in 29 of 41, and gave moments to 30 of 43 that have no magnetic order."}, "notes": ["The moments are spins alone, and a site's is that within a sphere whose radius is about 0.4 of its atom's shortest bond.", "A label such as Se1 counts that element's sites, in the structure's order.", "The values with spin–orbit coupling rest on a further run, with no atom moved and the spins started along c. All the others leave it out. A small change in an actinide's spin doesn't show that the coupling matters little.", "A partly filled 5f shell has several states in r²SCAN, and a calculation can end in one that is up to 0.1 eV per atom above the lowest, with another gap and another ranking of the magnetic orders.", "The moments on neptunium are the spins alone, without the orbital moment, which opposes the spin and is usually as large or larger. The real moments on neptunium, and their order, may be quite different, or they may vanish.", "r²SCAN puts the filled 5f levels of neptunium too high and the empty ones too low, so the real gap may be much wider than r²SCAN's.", "The ground state's two gaps alone don't show whether spin–orbit coupling has inverted the bands.", "With spin–orbit coupling a gap in r²SCAN+rVV10 is usually too narrow, unless the bands are inverted, so it needn't be nearer the real one than the gap without."], "caution": "Some of these results are doubtful; see the notes after them.", "structure": {"cell": {"a": 8.553, "c": 22.655}, "sites": [["K", "3a", 0, 0, 0], ["K", "9e", 0.5, 0, 0], ["Y", "3b", 0, 0, 0.5], ["Np", "9d", 0.5, 0, 0.5], ["Se", "6c", 0, 0, 0.2377], ["Se", "18h", 0.1635, 0.8365, 0.5702]], "relaxed_in": "r²SCAN+rVV10", "starting_structure": "a calculated one from the Alexandria database"}, "values": {"magnetic_order": "ferromagnetic", "kind_of_order_is_decided_in_this_method": true, "net_moment_μB_per_formula_unit": 12.0, "magnetisation_T": 0.29, "site_moments_μB": {"Np": 3.75, "Se1": -0.05}, "with_spin_orbit": {"sizes_of_spin_moments_μB": {"Np": 3.61}, "net_spin_moment_μB_per_formula_unit": 11.64}, "without_it_on_the_same_k_points": {"sizes_of_spin_moments_μB": {"Np": 3.75}, "net_spin_moment_μB_per_formula_unit": 12.0}, "list_of_orders": [{"order": "spins opposed in 1/3 of the Np–Np pairs at 4.28 Å and 1/6 at 7.95 Å", "energy_meV_per_magnetic_atom": -0.3}, {"order": "spins opposed in 1/3 of the Np–Np pairs at 4.28 Å and 1/3 at 7.95 Å", "energy_meV_per_magnetic_atom": 0.0}, {"order": "parallel spins", "energy_meV_per_magnetic_atom": 0}, {"order": "spins opposed in none of the Np–Np pairs at 4.28 Å and all at 7.95 Å", "energy_meV_per_magnetic_atom": 0.3}]}, "ground_state": {"method": "r²SCAN+rVV10", "program": "dft", "energy_above_hull_meV_per_atom": 0}, "notes_on_the_results": {"notes": ["By their coarse meshes of k-points, the list's energies can be several meV off.", "This is the lowest state found from six collinear starts. The list's distances and energies, per Np, are from rougher runs with fewer k-points, on the structure relaxed from parallel spins. With the two compared states relaxed and with the full k-points, the best other state lies 5.5 meV per Np higher. The list leaves out further states, from +8.5 up."]}}